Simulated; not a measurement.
{"formula": "Pt9Zn2Sb", "space_group": "P4/mmm", "property": "orbital make-up of the electronic states", "method": {"name": "r²SCAN, with Löwdin's projections of the states", "program": "our DFT code", "known_error": "In our tests on 61 crystals, our DFT code and VASP agreed within 0.05 eV on a centre and 1 point on a share nine times in ten, but another choice of orbitals often changes a share by 10 to 60% of itself, and typically moves a centre by 0.1 eV, or by 0.3 for an early metal's d and 0.7 for a metal's p."}, "notes": ["Our DFT code projects the states on free atoms' orbitals, made orthogonal by Löwdin's method, and our own script averages over energy, so counts and shares are approximate.", "A shell's centre is the mean energy of the middle 80% of its filled states, over all its element's atoms, and its marks are the means around their 10% and 90% points. Its count includes its share of the bonds, so a formally empty shell has one too.", "In our tests against measurement (in arXiv:1505.05245 and arXiv:2007.11150), r²SCAN put the d states of Zn and Cd 1.6 to 3.2 eV too high.", "Energies are from the Fermi level, and states are counted down to −12 eV, or −17 for Zn 3d, Sb 5s and Sb 5p. A shell may have gaps between its marks, so its centre is a mean and needn't be a level. Weight in a distant band can pull a mark far out, and the centre too.", "Densities of states are of both spins, and are converged to about 5%, except beside narrow peaks and in dips. Those at the Fermi level are averaged over about 0.1 eV, so beside a steep edge they take in its tail.", "The rest of the states lies in shells that aren't named, such as most elements' outer s, or in no orbital, as between the atoms. Most metals' empty p shells aren't projected on, so their neighbours' counts and shares take in part of that weight.", "These states are calculated without spin–orbit coupling, which would split Pt 5d and Sb 5p."], "values": {"filled_shells": {"Pt 5d": {"electrons_per_atom": 9.0, "centre_eV": -3.36, "lower_mark_eV": -6.0, "upper_mark_eV": -1.1}, "Zn 3d": {"electrons_per_atom": 10.0, "centre_eV": -7.05, "lower_mark_eV": -7.4, "upper_mark_eV": -5.8}, "Sb 5s": {"electrons_per_atom": 1.7, "centre_eV": -9.91, "lower_mark_eV": -12.4, "upper_mark_eV": -1.3}, "Sb 5p": {"electrons_per_atom": 3.0, "centre_eV": -5.78, "lower_mark_eV": -8.1, "upper_mark_eV": -1.9}}, "states_at_the_fermi_level_per_eV_per_atom": 0.59, "mean_states_per_eV_per_atom_in_ranges_from_the_fermi_level": {"−1.5 to 0 eV": 0.9, "−0.3 to 0 eV": 0.66, "0 to 0.3 eV": 0.55, "0 to 1.5 eV": 0.37}, "shares_at_the_fermi_level_percent": {"Pt 5d": 85, "Sb 5p": 2, "the rest": 13}, "states_at_the_fermi_level_per_eV_per_atom_of_its_element": {"Pt 5d": 0.67, "Zn 3d": 0.009, "Sb 5s": 0.013, "Sb 5p": 0.11}}, "structure": {"cell": {"a": 3.933, "c": 11.911}, "sites": [["Pt", "1a", 0, 0, 0], ["Pt", "2e", 0, 0.5, 0.5], ["Pt", "2g", 0, 0, 0.3384], ["Pt", "4i", 0, 0.5, 0.1772], ["Zn", "2h", 0.5, 0.5, 0.3411], ["Sb", "1c", 0.5, 0.5, 0]], "relaxed_in": "r²SCAN", "starting_structure": "a calculated one from the Alexandria database"}, "ground_state": {"method": "r²SCAN", "program": "our DFT code", "energy_above_hull_meV_per_atom": 17, "magnetic_order": "none"}, "notes_on_the_results": {"notes": ["Within 1.5 eV of the Fermi level the density of states, per eV and atom and averaged over about 0.1 eV, is highest (1.57) at the lower end of that range. Within 1.5 eV of the Fermi level it is lowest (0.16) at +0.70 eV."]}, "run_times": {"this_property": ["Our DFT code, r²SCAN single point with density of states (12 atoms, 243 k-points, 1,734-point k-mesh for the density of states): 21 s on 16 vCPUs (AMD EPYC)."]}}